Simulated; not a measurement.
{"formula": "AgAu2Zn6", "space_group": "C2/m", "property": "optical response and colour of a metal", "method": {"name": "r²SCAN", "program": "dft", "known_error": "In our tests on 21 metals, its reflectance near 633 nm missed the measured one by 4 percentage points in the median, but by 19 to 28 in copper, TiN and AuAl₂, and in an earlier test by 38 in VN."}, "notes": ["The spectrum is that of independent particles, without local fields or spin–orbit coupling. The free electrons' damping isn't calculated, but taken as 0.1 eV. The transitions between bands are smeared by 0.1 eV, and their lifetimes, which would smooth peaks and dips, are left out.", "A reflectance is a flat surface's at normal incidence, and the colour is that of its mirror reflection in daylight. They and ε are means over polarisations. The film is free-standing and has that mean ε, and the sunlight is AM1.5G. The sphere is far smaller than the wavelength, and a value for a range is a mean over photon energy.", "r²SCAN puts the filled d bands of Au too high, so any transitions from them begin too low, in a true metal by some tenths of an eV.", "The lowest plasmon is taken as the first energy at which ε₁ rises through zero with an ε₂ under 2, or under 5 if that zero is sharp. The strongest peak of energy loss can lie far higher. Over 8 eV ε₁ often grazes zero, so the plasmon can be many eV wide, and another zero could have counted. Its energy hasn't been tested against measurement."], "structure": {"cell": {"a": 7.357, "b": 4.611, "c": 8.098, "beta": 96.29}, "sites": [["Ag", "2a", 0, 0, 0], ["Au", "4i", 0.3518, 0, 0.2258], ["Zn", "4i", 0.0109, 0, 0.3389], ["Zn", "4i", 0.3241, 0, 0.8867], ["Zn", "4i", 0.3261, 0, 0.5544]], "relaxed_in": "r²SCAN", "starting_structure": "a calculated one from the Alexandria database"}, "values": {"unscreened_plasma_energy_of_free_electrons_eV": 8.38, "least_unscreened_plasma_energy_over_polarisations_eV": 7.88, "polarisation_of_plasmon_and_onset": "none, as they are those of the mean ε", "lowest_plasmon_eV": 11.73, "interband_onset_eV": null, "reflectance_percent": {"450 nm": 72, "550 nm": 71, "633 nm": 71, "650 nm": 72}, "permittivity_at_633_nm": {"ε1": -16, "ε2": 19}, "interband_ε2": {"0.5 eV": 93, "0.75 eV": 44, "1 eV": 25, "1.25 eV": 21, "1.5 eV": 19, "2 eV": 18, "3 eV": 10, "5 eV": 3.2}, "plasmonic_quality_−ε1/ε2_at_633_nm": 0.87, "colour_CIELAB": {"L*": 88, "a*": 0, "b*": 0, "C*": 0}, "sunlight_absorbed_by_an_opaque_piece_percent": 20, "daylight_through_a_10_nm_film_percent": 20, "width_of_hyperbolic_range_eV": 0.0, "absorption_of_a_small_sphere_in_water_um2_per_um3": {"400 to 700 nm": 12, "700 to 1350 nm": 2.5}, "mean_interband_ε2_from_800_to_2500_nm": 35}, "ground_state": {"method": "r²SCAN", "program": "dft", "energy_above_hull_meV_per_atom": 51, "magnetic_order": "none"}, "notes_on_the_results": {"notes": ["The free electrons' plasma energy is 8.38 eV (8.7 along b, 8.6 at 23° from a and 7.9 at 29° from c). With the transitions between bands, the lowest plasmon lies at 11.73 eV, where the mean ε₁ rises through zero and ε₂, with the free electrons' part, is 1.5.", "The mean ε₂ of the transitions between bands is already over 1 at 0.3 eV, the lowest energy that is looked at, so no onset is given. A clear window, in which it stays under 1 just above the plasmon, is looked for only where the plasmon lies under 5 eV.", "At 633 nm, by axis, ε is −22 + 17i along b, −21 + 21i at 40° from a and −5.2 + 17i at 47° from c. Depending on the polarisation, the reflectance runs from 58 to 79%, a contrast of 21 points.", "The absorption of a small sphere of it in water has no strong, clear peak between 0.5 and 5 eV, but rises to 169 μm² per μm³ by 5 eV. The sphere's plasmon needs ε₁ near −3.5 and a small ε₂."]}, "run_times": {"this_property": ["r²SCAN single point with independent-particle optics (9 atoms, 480 k-points, 240-point k-mesh for the optics, 108 bands, k·p interpolation between the k-points): 1.8 min on 4 vCPUs (AMD EPYC)."]}}